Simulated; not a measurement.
{"formula": "K2Na(NH2)3", "space_group": "P4_2/m", "property": "elastic stiffness", "method": {"name": "r²SCAN, from the stresses under strains of about 1% with the atoms relaxed, at 0 K", "program": "dft", "known_error": "In our tests of r²SCAN on semiconductors and insulators without moments, the bulk modulus was typically 6% from the measured one (167 crystals), and the shear modulus 4%, mostly too high (57)."}, "notes": ["The constants are the independent ones, in Voigt's notation, with x along a and y in the plane of a and b.", "The first three moduli are a polycrystal's, as Hill's means of Reuss's and Voigt's bounds, and they give the sound speeds and the Debye temperature. The hydrostatic bulk modulus is a single crystal's, in the limit of zero pressure. The minimum conductivity is Cahill's estimate of what vibrations alone would carry in the same solid fully disordered, at high temperature, and isn't the crystal's.", "An elastically stable crystal can still have unstable vibrations.", "The remaining notes are on the crystal's structure and ground state.", "The gap in r²SCAN is typically 20 to 30% too narrow, by our tests."], "values": {"bulk_modulus_GPa": 18.0, "shear_modulus_GPa": 9.6, "young_modulus_GPa": 24.5, "poisson_ratio": 0.27, "elastically_stable": true, "elastic_constants_GPa": {"C11": 31.6, "C12": 11.6, "C13": 12.2, "C33": 27.1, "C44": 9.8, "C66": 10.9, "C16": -1.0}, "density_g_per_cm3": 1.65, "hydrostatic_bulk_modulus_GPa": 17.9, "bulk_modulus_bounds_GPa": [17.9, 18.0], "shear_modulus_bounds_GPa": [9.6, 9.7], "universal_anisotropy_index": 0.09, "bulk_over_shear_modulus": 1.86, "young_moduli_along_x_y_z_GPa": [24.5, 24.5, 20.2], "linear_compressibilities_along_x_y_z_per_TPa": [17.1, 17.1, 21.5], "longitudinal_sound_speed_km_per_s": 4.33, "transverse_sound_speed_km_per_s": 2.42, "mean_sound_speed_km_per_s": 2.69, "debye_temperature_K": 345, "minimum_lattice_thermal_conductivity_W_per_m_K": 0.94}, "structure": {"cell": {"a": 6.995, "c": 12.298}, "sites": [["K", "2a", 0, 0, 0], ["K", "2f", 0.5, 0.5, 0.25], ["K", "4i", 0, 0.5, 0.152], ["Na", "4j", 0.3647, 0.3287, 0], ["N", "4j", 0.2749, 0.6599, 0], ["N", "8k", 0.1894, 0.7324, 0.3356], ["H", "8k", 0.0611, 0.668, 0.3521], ["H", "8k", 0.1512, 0.8344, 0.2802], ["H", "8k", 0.2501, 0.2927, 0.4351]], "relaxed_in": "r²SCAN", "starting_structure": "a measured one from the Crystallography Open Database"}, "ground_state": {"method": "r²SCAN", "program": "dft", "energy_above_hull_meV_per_atom": 0, "magnetic_order": "none"}, "run_times": {"this_property": ["r²SCAN relaxation in a fixed cell for the elastic constants, 5 runs (48 atoms, 36 k-points): from 16 s (4 steps) to 55 s (5 steps) on 16 vCPUs (AMD EPYC), summing to 2.8 min."]}}